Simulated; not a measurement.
{"formula": "YIn3S6", "space_group": "P2_1/m", "property": "self-trapping of a carrier as a small polaron", "of": {"carrier": "electron"}, "method": {"name": "r²SCAN supercell at one k-point, searched from several distortions in PBEsol, with the carrier's self-interaction avoided by taking its energy from an orbital of the distorted, neutral cell and its forces from a run with a twentieth of it, and corrected for the cell's size", "program": "VASP 6.6.1, with our DFT code for the permittivities, and pydefect 0.10.1 for the correction", "known_error": "In 34 cases in oxides and halides, of which only three were free holes, it agreed with measurement on whether a carrier traps itself."}, "notes": ["A starting distortion around a single atom was calculated for In and Y, and for no other element.", "Only a few of the crystal's bonds and sites were distorted, so a trap elsewhere isn't ruled out.", "The remaining notes are on the crystal's structure and ground state.", "The gap in r²SCAN is typically 20 to 30% too narrow, by our tests."], "values": {"trapping_energy_eV": 0.0}, "structure": {"cell": {"a": 10.85, "b": 3.852, "c": 11.221, "beta": 111.95}, "sites": [["Y", "2e", 0.2019, 0.25, 0.051], ["In", "2e", 0.334, 0.25, 0.4387], ["In", "2e", 0.5962, 0.25, 0.1692], ["In", "2e", 0.9824, 0.25, 0.7048], ["S", "2e", 0.1049, 0.25, 0.4515], ["S", "2e", 0.2396, 0.25, 0.7976], ["S", "2e", 0.5616, 0.25, 0.3961], ["S", "2e", 0.5895, 0.25, 0.9283], ["S", "2e", 0.7606, 0.25, 0.7449], ["S", "2e", 0.9631, 0.25, 0.101]], "relaxed_in": "r²SCAN", "starting_structure": "a calculated one from the Alexandria database"}, "ground_state": {"method": "r²SCAN", "program": "our DFT code", "energy_above_hull_meV_per_atom": 34, "magnetic_order": "none"}, "notes_on_the_results": {"notes": ["The supercell has 60 atoms, and its images lie 10.8 Å apart. In that cell, at one mean-value k-point, away from Γ, VASP relaxed five starting distortions with PBEsol, in which none bound the electron, and then the likeliest of them with r²SCAN. In r²SCAN, at that k-point, the undistorted cell's lowest empty orbital is 44% on In, 36% on S and 20% on Y, counting only what lies within spheres about the atoms, which would miss much of it if it is s-like.", "No self-trapped electron was found. Held on a single In (one with 6 S neighbours), it costs 0.42 eV more than a free electron at the conduction-band bottom, and is on the verge of spreading out. So the trapping energy is given as 0. A large polaron, wider than the cell, isn't ruled out."]}, "run_times": {"this_property": ["Our DFT code, r²SCAN single point (20 atoms, 24 k-points): 14 s on 4 vCPUs (Intel Xeon 6975P-C).", "Our DFT code, r²SCAN DFPT Γ-point phonons, permittivity and Born charges with their ground state (20 atoms, 40 k-points, further k-points of its own for the field's response): 5.2 min on 4 vCPUs (AMD EPYC).", "pydefect, finite-size charge corrections, 2 runs: 2 to 3 s each on 4 vCPUs (Intel Xeon)."]}}